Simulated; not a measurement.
{"formula": "C12H11Br2NO2", "space_group": "P-1", "property": "electric field gradients and quadrupole couplings", "method": {"name": "r²SCAN+rVV10", "program": "dft", "known_error": "In our tests on 74 crystals, 83 quadrupole couplings of various elements lay typically 10% from the measured ones, and within 25% four times in five, though small ones can be far off."}, "notes": ["The gradients are for atoms at rest. Vzz is the tensor's principal value of largest size. A coupling is the size of eQVzz/h, for the isotope's tabulated quadrupole moment Q (Stone, IAEA, INDC(NDS)-0833, 2021). A site's number counts its element's sites in the structure's order.", "Our tests had no ²H, and no ¹⁴N in a molecule. Where water or a CH₃, NH₃ or NH₄ group turns, a measured coupling is an average, and can be far smaller.", "The remaining notes are on the crystal's structure and ground state.", "In a crystal of molecules, the gap in r²SCAN+rVV10 was typically 35 to 45% narrower than by G₀W₀ in our tests."], "caution": "Some of these results are doubtful; see the notes after them.", "structure": {"cell": {"a": 7.241, "b": 7.599, "c": 11.144, "alpha": 92.63, "beta": 99.4, "gamma": 103.56}, "sites": [["C", "2i", 0.0999, 0.2881, 0.1792], ["C", "2i", 0.1706, 0.48, 0.2157], ["C", "2i", 0.1903, 0.3512, 0.9842], ["C", "2i", 0.1998, 0.2751, 0.871], ["C", "2i", 0.22, 0.1284, 0.6319], ["C", "2i", 0.2403, 0.6053, 0.1396], ["C", "2i", 0.2512, 0.5384, 0.0191], ["C", "2i", 0.2771, 0.3872, 0.7853], ["C", "2i", 0.2887, 0.0897, 0.5146], ["C", "2i", 0.3055, 0.8047, 0.1747], ["C", "2i", 0.3231, 0.6506, 0.9316], ["C", "2i", 0.3355, 0.5771, 0.8195], ["H", "2i", 0.0621, 0.0937, 0.6191], ["H", "2i", 0.1437, 0.1299, 0.8491], ["H", "2i", 0.2435, 0.9443, 0.4867], ["H", "2i", 0.2186, 0.8774, 0.1154], ["H", "2i", 0.2291, 0.1609, 0.4407], ["H", "2i", 0.2944, 0.8385, 0.2686], ["H", "2i", 0.2674, 0.0437, 0.7013], ["H", "2i", 0.3362, 0.4068, 0.6146], ["H", "2i", 0.3694, 0.7964, 0.9526], ["H", "2i", 0.4463, 0.1315, 0.5285], ["H", "2i", 0.4554, 0.8551, 0.1635], ["O", "2i", 0.029, 0.1704, 0.2395], ["O", "2i", 0.1146, 0.2331, 0.062], ["N", "2i", 0.2977, 0.318, 0.6762], ["Br", "2i", 0.1577, 0.5441, 0.38], ["Br", "2i", 0.4348, 0.7325, 0.7045]], "relaxed_in": "r²SCAN+rVV10", "starting_structure": "a measured one from the Crystallography Open Database"}, "values": {"sites": {"C1": {"Vzz_1e21_V_per_m2": -3.47, "asymmetry": 0.26}, "C2": {"Vzz_1e21_V_per_m2": 3.38, "asymmetry": 0.25}, "C3": {"Vzz_1e21_V_per_m2": -3.82, "asymmetry": 0.33}, "C4": {"Vzz_1e21_V_per_m2": 1.0, "asymmetry": 0.71}, "C5": {"Vzz_1e21_V_per_m2": 3.1, "asymmetry": 0.15}, "C6": {"Vzz_1e21_V_per_m2": 3.58, "asymmetry": 0.12}, "C7": {"Vzz_1e21_V_per_m2": 0.89, "asymmetry": 0.39}, "C8": {"Vzz_1e21_V_per_m2": 2.29, "asymmetry": 0.88}, "C9": {"Vzz_1e21_V_per_m2": 0.74, "asymmetry": 0.53}, "C10": {"Vzz_1e21_V_per_m2": 1.07, "asymmetry": 0.54}, "C11": {"Vzz_1e21_V_per_m2": 2.43, "asymmetry": 0.07}, "C12": {"Vzz_1e21_V_per_m2": 3.43, "asymmetry": 0.52}, "H1": {"Vzz_1e21_V_per_m2": 2.67, "asymmetry": 0.06, "isotope": "2H", "quadrupole_coupling_size_MHz": 0.184, "highest_NQR_line_MHz": 0.141}, "H2": {"Vzz_1e21_V_per_m2": 2.74, "asymmetry": 0.11, "isotope": "2H", "quadrupole_coupling_size_MHz": 0.189, "highest_NQR_line_MHz": 0.147}, "H3": {"Vzz_1e21_V_per_m2": 2.81, "asymmetry": 0.02, "isotope": "2H", "quadrupole_coupling_size_MHz": 0.194, "highest_NQR_line_MHz": 0.146}, "H4": {"Vzz_1e21_V_per_m2": 2.73, "asymmetry": 0.03, "isotope": "2H", "quadrupole_coupling_size_MHz": 0.189, "highest_NQR_line_MHz": 0.143}, "H5": {"Vzz_1e21_V_per_m2": 2.69, "asymmetry": 0.03, "isotope": "2H", "quadrupole_coupling_size_MHz": 0.186, "highest_NQR_line_MHz": 0.141}, "H6": {"Vzz_1e21_V_per_m2": 2.83, "asymmetry": 0.04, "isotope": "2H", "quadrupole_coupling_size_MHz": 0.196, "highest_NQR_line_MHz": 0.149}, "H7": {"Vzz_1e21_V_per_m2": 2.69, "asymmetry": 0.07, "isotope": "2H", "quadrupole_coupling_size_MHz": 0.186, "highest_NQR_line_MHz": 0.142}, "H8": {"Vzz_1e21_V_per_m2": 3.61, "asymmetry": 0.21, "isotope": "2H", "quadrupole_coupling_size_MHz": 0.25, "highest_NQR_line_MHz": 0.2}, "H9": {"Vzz_1e21_V_per_m2": 2.91, "asymmetry": 0.08, "isotope": "2H", "quadrupole_coupling_size_MHz": 0.201, "highest_NQR_line_MHz": 0.155}, "H10": {"Vzz_1e21_V_per_m2": 2.78, "asymmetry": 0.03, "isotope": "2H", "quadrupole_coupling_size_MHz": 0.192, "highest_NQR_line_MHz": 0.146}, "H11": {"Vzz_1e21_V_per_m2": 2.79, "asymmetry": 0.03, "isotope": "2H", "quadrupole_coupling_size_MHz": 0.193, "highest_NQR_line_MHz": 0.146}, "O1": {"Vzz_1e21_V_per_m2": -14.0, "asymmetry": 0.16, "isotope": "17O", "quadrupole_coupling_size_MHz": 8.66, "highest_NQR_line_MHz": 2.58}, "O2": {"Vzz_1e21_V_per_m2": 15.3, "asymmetry": 0.17, "isotope": "17O", "quadrupole_coupling_size_MHz": 9.45, "highest_NQR_line_MHz": 2.82}, "N": {"Vzz_1e21_V_per_m2": -8.95, "asymmetry": 0.14, "isotope": "14N", "quadrupole_coupling_size_MHz": 4.42, "highest_NQR_line_MHz": 3.47}, "Br1": {"Vzz_1e21_V_per_m2": 76.9, "asymmetry": 0.12, "Vzz_axis": "towards a neighbouring C", "isotope": "79Br", "quadrupole_coupling_size_MHz": 574, "highest_NQR_line_MHz": 288}, "Br2": {"Vzz_1e21_V_per_m2": 73.8, "asymmetry": 0.04, "Vzz_axis": "towards a neighbouring C", "isotope": "79Br", "quadrupole_coupling_size_MHz": 551, "highest_NQR_line_MHz": 275}}}, "ground_state": {"method": "r²SCAN+rVV10", "program": "dft", "energy_above_hull_meV_per_atom": 248, "magnetic_order": "none"}, "notes_on_the_results": {"notes": ["By Löwdin's projections, Br1's p orbital along the axis of Vzz holds 1.19 electrons, and the two across it 1.94 each on average; Br2's p orbital along the axis of Vzz holds 1.20 electrons, and the two across it 1.93 each on average. These counts move charge from anions to cations, so they compare only between sites with like neighbours, and to about 0.03 electron. In our tests such counts followed large changes of a gradient, but not always those of about 10%.", "Where the asymmetry is near 1, Vzz's sign and axis say little.", "The remaining notes are on the crystal's structure and ground state.", "Its volume ends 7% smaller than in the measured structure from which it began. The calculation leaves out thermal and zero-point expansion."]}, "run_times": {"this_property": ["r²SCAN+rVV10 single point with electric field gradients (56 atoms, 75 k-points): 24 s on 16 vCPUs (AMD EPYC).", "r²SCAN+rVV10 single point (56 atoms, 75 k-points): 36 s on 16 vCPUs (AMD EPYC).", "Together these used 16 vCPU-minutes."]}}